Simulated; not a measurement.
{"formula": "MoTe2O7", "space_group": "P2_1/c", "property": "dielectric response", "method": {"name": "r²SCAN perturbation theory, at 0 K", "program": "dft", "known_error": "In our tests against measurements, in r²SCAN, electronic permittivities under 5, in transition metals' compounds, were typically 10% off (4 crystals), and static ones under 20 were 4% off (85, mostly measured at room temperature)."}, "notes": ["The indices and the reflectance, at normal incidence, hold well below the gap and above the vibrations, and the polarisability is by Clausius and Mossotti's relation. A single permittivity is a mean over directions, and the single index and the reflectance follow from the mean electronic permittivity. The principal indices are listed lowest first, and the birefringence is their spread.", "Tensors have x along a and y in the plane of a and b, and a Born tensor is that of the atom at its site's listed position, with a row for each direction of the field. An element's sites are numbered in the structure's order.", "The listed frequencies are harmonic, at Γ and transverse, with each degenerate set given once. Stability away from Γ wasn't calculated.", "The values leave out spin–orbit coupling.", "The remaining notes are on the crystal's structure and ground state.", "In a wide-gap oxide of Ti, V, Nb, Ta, Mo or W, the gap in r²SCAN is typically 0 to 15% below the measured edge of absorption, by our tests."], "caution": "Some of these results are doubtful; see the notes after them.", "structure": {"cell": {"a": 4.32, "b": 8.768, "c": 15.916, "beta": 95.76}, "sites": [["Mo", "4e", 0.1236, 0.1348, 0.0679], ["Te", "4e", 0.1597, 0.5379, 0.7747], ["Te", "4e", 0.3007, 0.7008, 0.1096], ["O", "4e", 0.0302, 0.6053, 0.55], ["O", "4e", 0.0333, 0.1742, 0.5635], ["O", "4e", 0.0604, 0.1016, 0.1845], ["O", "4e", 0.0939, 0.1461, 0.356], ["O", "4e", 0.4212, 0.6579, 0.6945], ["O", "4e", 0.4267, 0.5256, 0.1898], ["O", "4e", 0.4808, 0.6267, 0.4322]], "relaxed_in": "r²SCAN", "starting_structure": "a measured one from the Crystallography Open Database"}, "values": {"static_permittivity": 16.1, "electronic_permittivity": 4.39, "ionic_permittivity": 11.7, "refractive_index": 2.1, "principal_refractive_indices": [2.038, 2.07, 2.175], "birefringence": 0.137, "reflectance_below_the_gap": 0.125, "electronic_polarisability_Å3_per_formula_unit": 19.0, "static_permittivity_tensor": [[10.9, 0, 5.8], [0, 13.4, 0], [5.8, 0, 24.1]], "electronic_permittivity_tensor": [[4.29, 0, 0.24], [0, 4.28, 0], [0.24, 0, 4.6]], "born_charges_e": [{"site": "Mo", "mean": 5.15, "tensor": [[4.66, -0.45, 0.59], [-0.37, 4.38, 0.06], [-0.11, 0.44, 6.41]]}, {"site": "Te1", "mean": 4.79, "tensor": [[4.67, 0.65, -0.44], [0.6, 4.69, -1.46], [-0.1, -0.23, 5.02]]}, {"site": "Te2", "mean": 4.67, "tensor": [[4.61, -1.3, 0.94], [0.1, 4.95, -1.05], [0.96, -2.14, 4.46]]}, {"site": "O1", "mean": -2.58, "tensor": [[-1.3, -0.4, -0.82], [-0.25, -2.88, -0.08], [-1.21, -0.72, -3.57]]}, {"site": "O2", "mean": -1.58, "tensor": [[-0.78, -0.62, -0.08], [-0.59, -2.58, 0.09], [0.08, 0.28, -1.37]]}, {"site": "O3", "mean": -2.18, "tensor": [[-0.86, 0.21, -0.15], [-0.01, -1.23, 0.54], [0.48, 1.44, -4.43]]}, {"site": "O4", "mean": -2.39, "tensor": [[-3.17, 0.64, 0.69], [0.76, -2.28, -1.1], [0.32, -1.08, -1.72]]}, {"site": "O5", "mean": -1.98, "tensor": [[-1.36, -0.21, 0.12], [-0.71, -2.39, 1.89], [0.43, 0.68, -2.2]]}, {"site": "O6", "mean": -2.4, "tensor": [[-3.16, 1.08, -0.91], [0.47, -2.17, 1.25], [-0.85, 1.18, -1.87]]}, {"site": "O7", "mean": -1.5, "tensor": [[-3.3, -0.08, 0.07], [-0.24, -0.48, 0.04], [0, 0.01, -0.73]]}], "infrared_active_frequencies_cm-1": [57, 62, 67, 73, 78, 105, 111, 125, 142, 147, 153, 161, 167, 170, 178, 196, 207, 217, 228, 229, 232, 235, 247, 251, 262, 293, 298, 305, 307, 336, 338, 346, 366, 369, 378, 382, 399, 435, 436, 440, 452, 492, 533, 605, 613, 623, 675, 680, 722, 757, 758, 817, 820, 876, 877, 930, 931], "permittivity_that_each_adds": [0.02, 0.0, 0.72, 0.21, 0.08, 1.81, 0.43, 0.17, 0.32, 0.12, 0.02, 1.06, 0.31, 0.34, 0.01, 0.1, 0.0, 0.51, 0.03, 0.11, 0.01, 0.59, 0.16, 0.02, 0.07, 0.66, 0.46, 0.45, 0.18, 0.01, 0.02, 0.51, 0.19, 0.03, 0.09, 0.09, 0.08, 0.02, 0.12, 0.28, 0.04, 0.07, 0.14, 0.38, 0.0, 0.22, 0.01, 0.07, 0.02, 0.03, 0.07, 0.02, 0.09, 0.03, 0.1, 0.02, 0.02], "other_optical_frequencies_cm-1": [40, 51, 60, 66, 71, 77, 98, 99, 112, 137, 144, 151, 151, 166, 167, 173, 173, 183, 198, 219, 221, 224, 229, 230, 247, 248, 265, 266, 266, 276, 311, 335, 344, 355, 356, 367, 370, 385, 422, 427, 435, 441, 455, 508, 540, 544, 605, 607, 613, 628, 678, 720, 735, 761, 817, 863, 887, 889, 942, 943], "highest_polar_longitudinal_frequency_cm-1": 950}, "ground_state": {"method": "r²SCAN", "program": "dft", "energy_above_hull_meV_per_atom": 0, "magnetic_order": "none"}, "notes_on_the_results": {"notes": ["The k-mesh may be coarse for the vibrations. It wasn't refined further, since a small error in their forces would change the static permittivity by under 4%.", "Of the 11.7 that the ions add to the mean permittivity, 1.81 comes from the vibration at 105 cm⁻¹ (kinetic energy 53% Te, 30% O and 17% Mo) and 1.06 from that at 161 cm⁻¹ (72% Te and 26% O). The lowest vibration that adds 0.1 or more is at 67 cm⁻¹ (45% Mo, 33% O and 22% Te), and adds 0.72. The polar vibrations' mean frequency, weighted by what each adds and taken over inverse squares, is 143 cm⁻¹.", "The lowest optical vibration's kinetic energy is 81% Te and 18% O, and the highest one's 91% O.", "The structure's symmetry forbids piezoelectricity."]}, "run_times": {"this_property": ["r²SCAN DFPT Γ-point phonons, permittivity and Born charges with their ground state (40 atoms, 16 k-points, further k-points of its own for the field's response): 2.9 min on 16 vCPUs (AMD EPYC)."]}}